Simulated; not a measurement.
{"formula": "ErAcNpO6", "space_group": "P-31c", "property": "band gap", "method": {"name": "HSE06, without phonons or spin–orbit coupling", "program": "our DFT code", "known_error": "We have no test on such magnets, and in our tests on four magnetic dioxides of actinides HSE06 missed the measured gap by 0.3 eV on average."}, "notes": ["The least direct gap is taken within one spin.", "Real 4f levels can lie within the gap, and absorb light below it.", "Spin–orbit coupling, which is left out, splits a partly filled f shell, and may change this gap markedly.", "The remaining notes are on the crystal's structure and ground state.", "Er is calculated as trivalent, with its 4f electrons held in the core, so their moment and levels are left out. Its PAW file is pslibrary's, regenerated with an added f projector that was set by agreement with VASP.", "A partly filled 5f shell has several states in r²SCAN, and a calculation can end in one that is up to 0.1 eV per atom above the lowest, with another gap and another ranking of the magnetic orders.", "The ground state's moments on neptunium are the spins alone, without the orbital moments that spin–orbit coupling brings. The real moments on neptunium, and their order, may be quite different, or they may vanish.", "r²SCAN puts the filled 5f levels of neptunium too high and the empty ones too low, so the real gap may be much wider than r²SCAN's, as it was by 1.5 to 2 eV in our tests of three dioxides.", "The ground state's values with spin–orbit coupling are our DFT code's without it, plus the changes that VASP finds in r²SCAN, since our DFT code can't add it with our PAW files that hold 4f electrons in the core.", "r²SCAN can choose the wrong magnetic order, or give one to a crystal that really has none."], "caution": "The crystal's structure or ground state is in some doubt; see the notes after the results.", "structure": {"cell": {"a": 5.758, "c": 10.312}, "sites": [["Er", "2c", "1/3", "2/3", 0.25], ["Ac", "2b", 0, 0, 0], ["Np", "2d", "2/3", "1/3", 0.25], ["O", "12i", 0.0214, 0.3736, 0.6422]], "relaxed_in": "r²SCAN", "starting_structure": "a calculated one from the Alexandria database"}, "values": {"band_gap_eV": 3.94, "gap_type": "indirect, but nearly direct", "valence_top_at": "Γ", "conduction_bottom_at": "M", "least_direct_gap_eV": 3.96, "least_direct_gap_at": "Γ", "band_gap_with_spin_orbit_eV": null}, "ground_state": {"method": "r²SCAN", "program": "our DFT code", "energy_above_hull_meV_per_atom": 0, "band_gap_eV": 2.19, "band_gap_with_spin_orbit_eV": 1.86, "magnetic_order_without_4f_moments": "ferromagnetic", "kind_of_order_is_decided_in_this_method": false}, "notes_on_the_results": {"notes": ["Both edges belong to the majority spin.", "HSE06 with spin–orbit coupling isn't set up here for magnets. The change that the coupling makes in VASP's r²SCAN would leave a gap of 3.61 eV, but what it does to this partly filled shell there needn't hold in HSE06.", "The remaining notes are on the crystal's structure and ground state.", "The magnetic order is undecided, since the lowest states are too close to rank with confidence.", "The ground state's band edges weren't searched for again with spin–orbit coupling, so its gap with that may be too wide."]}, "run_times": {"this_property": ["Our DFT code, HSE06 single point with band energies, 2 runs (18 atoms, 32 k-points, bands at 1 k-point, spin-polarised): 83 s to 1.8 min each on 32 vCPUs (AMD EPYC).", "Our DFT code, PBEsol+U single point, 2 runs (18 atoms, 12 k-points, spin-polarised): 7 to 8 s each on 4 vCPUs (AMD EPYC).", "Our DFT code, PBEsol+U search for the lowest filling of the orbitals (18 atoms, 12 k-points, spin-polarised, light settings): 78 s on 4 vCPUs (AMD EPYC).", "Together these used 1.8 vCPU-hours."]}}